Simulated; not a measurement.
{"formula": "Pr3Mn2Sb3O14", "space_group": "R-3m", "property": "refractive index and optical absorption", "method": {"name": "r²SCAN+U by independent particles, moved to HSE06's gap, without excitons, local fields, phonons or spin–orbit coupling", "program": "our DFT code", "known_error": "We have no test on magnets or with 4f electrons held in the core, and in our tests on 54 other crystals with direct gaps over 1.2 eV, it missed the refractive index measured below the gap by 3% on average."}, "notes": ["In a magnet one shift for all transitions is crude, and those within an ion's own shell, which colour many such crystals, are missing. If p, d or f levels of Sb form a band edge, spin–orbit coupling mixes them, which can brighten a weak or forbidden transition, though not one that parity forbids, and can shrink the spread between polarisations. The 4f electrons of Pr are held in the core, so every transition from or to them is missing, and the real crystal can absorb light below these onsets.", "The onsets share the error of HSE06's gap. In our tests on eight chalcogenides of divalent manganese, HSE06 missed the measured gap by 0.3 eV on average, and was about 1 eV too narrow in the one oxide.", "The remaining notes are on the crystal's structure and ground state.", "Pr is calculated as trivalent, with its 4f electrons held in the core, so their moment and levels are left out. Its PAW file is pslibrary's, regenerated with an added f projector that was set by agreement with VASP.", "Pr's filled 4f level can really lie above the anions' bands, and narrow the gap greatly.", "In our tests on oxides of divalent Mn or Ni, the gap in r²SCAN with a U was mostly too narrow, by up to 1.8 eV.", "The ground state's values with spin–orbit coupling are our DFT code's without it, plus the changes that VASP finds in r²SCAN+U, since our DFT code can't add it with our PAW files that hold 4f electrons in the core.", "r²SCAN+U can choose the wrong magnetic order, or give one to a crystal that really has none."], "caution": "The crystal's structure or ground state is in some doubt; see the notes after the results.", "structure": {"cell": {"a": 7.544, "c": 17.688}, "sites": [["Pr", "9d", 0.5, 0, 0.5], ["Mn", "3a", 0, 0, 0], ["Mn", "3b", 0, 0, 0.5], ["Sb", "9e", 0.5, 0, 0], ["O", "6c", 0, 0, 0.1133], ["O", "18h", 0.1314, 0.8686, 0.686], ["O", "18h", 0.1477, 0.8523, 0.4422]], "relaxed_in": "r²SCAN+U (U = 1.7 eV on Mn)", "starting_structure": "a calculated one from the Materials Project"}, "values": {"refractive_index_at_long_wavelengths": 1.98, "electronic_permittivity": 3.91, "refractive_index_at_589_nm": 2.02, "refractive_index_at_589_nm_by_polarisation": {"across c": 2.02, "along c": 2.03}, "birefringence_at_long_wavelengths": 0.013, "birefringence_at_589_nm": 0.015, "abbe_number": null, "onset_of_direct_absorption_at_1_per_μm_eV": 3.34, "onset_above_band_gap_eV": 0.95, "onset_of_direct_absorption_at_10_per_μm_eV": 5.0, "direct_absorption_at_589_nm_per_μm": 0, "efficiency_of_an_ideal_solar_cell_0.5_μm_thick_by_direct_absorption_percent": 3.6}, "ground_state": {"method": "r²SCAN+U", "program": "our DFT code", "energy_above_hull_meV_per_atom": 0, "magnetic_order_without_4f_moments": "ferrimagnetic", "kind_of_order_is_decided_in_this_method": false}, "notes_on_the_results": {"notes": ["Every transition is moved up by 0.87 eV, which makes the least direct gap 2.40 eV, as in HSE06. That is also its band gap.", "The transition across r²SCAN+U's least direct gap, at Γ, is forbidden or nearly so: its Kane energy 2|p|²/m is under 0.01 eV. The first transition at that point whose mean Kane energy is 1 eV or more lies 2.06 eV higher.", "Direct absorption that is under 1 per μm, but can still matter in a thick piece, begins at the least direct gap of 2.40 eV.", "Some polarisation reaches 1 per μm at 3.21 eV, and at 3.40 eV all of them do, a spread of 0.19 eV. By axis, it is first reached at 3.40 eV across c and 3.21 eV along c.", "Up to 9 eV, the mean ε₂, smoothed, has a peak of 0.33 at 3.8 eV.", "The mean index rises by 0.0383 from 656 to 486 nm, for an Abbe number of 26.6, which doesn't count, since the crystal absorbs at or near those wavelengths.", "Sunlight (AM1.5G) offers 7.5 mA/cm² above the band gap of 2.40 eV, of which a film 500 nm thick on a mirror, with no reflection at its front, absorbs 1.9. With only the radiative loss of a perfect absorber with that gap, a film's efficiency would be 3.6%.", "The remaining notes are on the crystal's structure and ground state.", "The magnetic order is undecided, since the lowest states are too close to rank with confidence."]}, "run_times": {"this_property": ["Our DFT code, HSE06 single point with band energies (22 atoms, 3×3×3 k-mesh, bands at 3 k-points, spin-polarised): 3.6 min on 16 vCPUs (AMD EPYC).", "Our DFT code, r²SCAN+U single point with independent-particle optics, 2 runs (22 atoms, 6×6×6 k-mesh, spin-polarised): 42 s (1 k-point for the optics, 57 empty bands) and 8.5 min (89 empty bands) on 16 vCPUs (AMD EPYC).", "Together these used 3.4 vCPU-hours."]}}